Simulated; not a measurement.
{"material": "amorphous SiO₂/largely crystalline HfO₂ with an oxide layer of 75% Gd and 25% Li", "family": "dipole layers between amorphous silica and largely crystalline hafnia", "design": {"dopant": "Gd", "codopant": "Li", "share": 25}, "added_cations_1e14_per_cm2": {"Gd": 5.44, "Li": 1.81}, "method": "Learned potentials made this structure. NEP89 quenched the two films, and PET-MAD relaxed them, and then, with every mass set to 25 u, melted the middle of the stack at 5000 K, held it at 3200 K for 4.5 ps, cooled it to 1400 K in 9 ps and then to 100 K, and relaxed it. r²SCAN in VASP at 420 eV (PAW, Γ point, dipole correction) then relaxed it for up to 12 steps, towards 0.12 eV/Å. Atoms tagged 0 stayed where the potentials put them, and those tagged 2 moved as one body. A threshold shift is the vacuum step of a blank, which is the same stack with a layer of HfO₂, less this stack's. The learned potential is poor for open 4f shells, so it melted Y in place of Gd, and only the DFT relaxation tells the two apart. There Gd is trivalent, with its 4f electrons held in the core, so their levels are left out of the gap. Our DFT code has no PAW file of Eu, Gd or Yb with 4f in the core, so VASP calculated these cells. The undoped ones are our DFT code's.", "check_against_measurements": "This method missed its check: for six elements, differences between mean shifts were 0.32 V off, where 0.25 was allowed and predicting no change gives 0.44. That supports a large change's direction, and not its size. The other quantities are unchecked. Measured with Gd alone, in other stacks: about −0.35 V from a cap of unknown dose, though +0.11 V without the gate's silicon overlayer (Caraveo-Frescas et al., Applied Physics Letters, 2012). No measured shift was compared for Li.", "limits": "There is no silicon channel, gate metal or fixed charge, and the layer was put at the interface by hand. The potentials have no explicit long-range electrostatics. PET-MAD's energies favour large dipoles more than r²SCAN's do, so it probably exaggerates differences between layers. The slab's free faces can set its gap. The melt's height is fixed by an assumed volume for each oxide, which the added thickness mostly repeats.", "note": "This is one small glass. Its step scatters from glass to glass by 0.6 to 1.2 V, depending on the layer, so only the mean of many is a prediction. A state's shares are of its weight inside VASP's PAW spheres, and another division would give other shares.", "zero_of_the_shifts": "The blank only adds HfO₂ to HfO₂, which should shift nothing, yet its vacuum step lies 0.26 ± 0.05 V from that of the stack with no layer, for an unknown cause. So the zero of these shifts is unsure by about that much, and those from the blank were mostly more negative than the measured ones.", "threshold_shift_of_all_cells_V": {"mean": -0.629, "standard_error": 0.085, "cells": 126, "mean_from_the_stack_with_no_layer": -0.366}, "r2SCAN": {"vacuum_step_hafnia_less_silica_eV": -1.431, "slab_gap_eV": 3.649, "highest_filled_state_shares": {"O": 0.93, "Si": 0.0, "Hf": 0.04, "Gd": 0.03, "Li": 0.0}, "lowest_empty_state_shares": {"O": 0.14, "Si": 0.0, "Hf": 0.85, "Gd": 0.01, "Li": 0.0}, "threshold_shift_V": -0.271, "largest_force_left_eV_per_angstrom": 0.062, "dopants": {"Gd": {"effective_coordination_number": 5.28, "oxygen_bond_angstrom": 2.309, "share_of_its_oxygens_on_Si": 0.45, "share_of_its_oxygens_on_Hf": 0.69}, "Li": {"effective_coordination_number": 2.73, "oxygen_bond_angstrom": 1.932, "share_of_its_oxygens_on_Si": 1.0, "share_of_its_oxygens_on_Hf": 0.0}}, "Si_O_Si_bridges": 41, "oxygens_on_one_Si": 14, "O_O_bonds": 0}, "structure_from_the_learned_potentials": {"cell_angstrom": [10.5, 10.5, 29.0], "elements": "O O O O O Si Si Si Si O Si Si O O O O O O O O Si Si O O Si Si O O O O Si O O Si Si O O Si O O Si Si Si Si O Si O O O O O O Si Si O O O Si O O O O O Si O O O O O Si O O Hf O Hf Hf Hf Hf O O O O O O O O O O O Hf O O O O O O O O O O O O O O Hf Hf Hf O O O O O Hf Hf Hf O O O O O Hf Hf Hf Hf Hf Hf O Hf O Hf Hf O O O O O Hf Hf O O Hf O O O O Gd O O O Gd O Gd O Gd O Gd Li Gd O O O Li", "tags": "011010011110010011100101011000111100001111111011100001110000000000111001221111211121211221222121121212211212212121211212122122221122111121222112111111111111111111", "positions_angstrom": [[1.5, 6.109, 8.829], [10.345, 0.38, 12.404], [2.324, 8.164, 12.426], [9.453, 1.032, 5.502], [0.711, 0.763, 16.324], [4.208, 8.184, 6.507], [9.647, 2.476, 6.297], [1.009, 4.295, 16.074], [3.102, 8.907, 13.697], [3.422, 9.552, 10.548], [7.306, 3.939, 9.744], [3.072, 6.487, 8.696], [7.533, 4.379, 8.198], [9.953, 5.379, 12.565], [8.498, 3.562, 5.883], [2.8, 2.696, 7.821], [2.266, 1.796, 10.112], [0.88, 4.104, 10.694], [7.318, 6.86, 13.004], [9.347, 2.106, 7.86], [7.524, 4.675, 6.612], [10.011, 4.937, 11.054], [7.769, 8.031, 7.941], [3.531, 3.968, 11.206], [6.704, 9.218, 7.97], [0.32, 7.117, 9.17], [7.536, 4.871, 14.623], [3.265, 4.152, 5.737], [8.193, 6.123, 6.227], [9.105, 8.671, 5.701], [2.108, 3.125, 11.186], [7.909, 1.336, 12.12], [9.21, 0.408, 10.002], [6.553, 1.707, 11.351], [9.963, 10.041, 6.013], [0.976, 9.902, 5.494], [5.645, 8.907, 6.786], [2.952, 1.328, 8.686], [5.66, 0.364, 11.222], [1.75, 2.377, 12.538], [6.408, 5.847, 13.922], [2.56, 8.194, 10.833], [8.96, 0.14, 11.636], [5.074, 4.2, 11.706], [9.809, 6.38, 10.199], [2.338, 2.895, 6.264], [8.187, 9.261, 11.941], [3.411, 6.925, 10.243], [6.056, 4.734, 10.476], [3.351, 7.867, 7.86], [0.69, 3.065, 6.132], [9.98, 10.101, 7.636], [4.397, 5.188, 6.375], [4.851, 10.14, 10.046], [5.838, 9.067, 9.35], [5.231, 5.162, 13.0], [5.934, 4.643, 6.172], [2.359, 10.478, 6.109], [3.961, 5.355, 7.943], [3.424, 9.337, 5.687], [2.252, 0.192, 7.741], [2.692, 1.472, 5.514], [4.458, 0.77, 8.949], [8.807, 7.499, 6.834], [10.143, 7.243, 7.697], [4.354, 6.725, 5.76], [1.113, 8.307, 10.013], [8.691, 4.123, 10.555], [6.898, 2.365, 9.887], [9.003, 0.622, 8.417], [7.481, 0.161, 7.987], [2.962, 8.07, 15.117], [3.969, 4.854, 23.077], [5.119, 3.103, 23.502], [7.315, 8.216, 19.221], [3.978, 2.638, 16.347], [8.368, 4.937, 19.381], [2.07, 9.72, 16.208], [10.369, 3.113, 23.506], [1.659, 9.751, 19.801], [5.572, 8.424, 18.089], [1.513, 3.021, 19.854], [2.677, 3.11, 23.453], [9.384, 3.226, 19.066], [5.439, 4.854, 21.688], [6.829, 3.251, 19.885], [10.218, 3.259, 16.322], [5.438, 8.356, 21.686], [10.365, 10.112, 23.501], [8.962, 9.915, 16.123], [7.923, 10.11, 23.452], [7.965, 8.36, 21.494], [5.44, 1.357, 21.683], [8.536, 8.988, 17.95], [2.674, 10.107, 23.449], [6.971, 10.182, 19.82], [4.623, 9.188, 13.35], [2.718, 1.362, 21.494], [3.999, 6.22, 18.909], [2.716, 8.361, 21.489], [9.062, 6.805, 19.243], [5.116, 10.106, 23.498], [5.114, 6.604, 23.501], [8.898, 1.151, 15.026], [5.663, 0.044, 17.408], [1.304, 10.112, 21.976], [3.43, 1.724, 19.476], [7.967, 4.858, 21.496], [10.365, 6.609, 23.502], [2.439, 1.878, 17.807], [7.922, 6.613, 23.452], [4.984, 2.033, 18.074], [6.558, 3.106, 21.976], [8.124, 1.501, 19.355], [1.307, 3.113, 21.978], [2.664, 8.341, 17.703], [6.575, 6.274, 19.796], [7.969, 1.362, 21.495], [3.94, 0.213, 16.401], [7.926, 3.11, 23.453], [2.396, 4.97, 19.355], [3.967, 8.355, 23.074], [9.217, 8.359, 23.08], [5.472, 4.604, 18.744], [6.553, 6.606, 21.977], [9.22, 4.859, 23.08], [2.673, 6.611, 23.445], [3.972, 1.356, 23.077], [9.88, 0.723, 18.8], [0.446, 2.196, 18.004], [6.555, 10.108, 21.976], [0.188, 8.361, 21.69], [4.279, 10.35, 19.34], [4.471, 4.569, 16.96], [7.429, 1.304, 17.523], [1.456, 6.686, 19.861], [9.221, 1.362, 23.081], [3.382, 8.615, 19.495], [0.19, 1.365, 21.69], [2.718, 4.856, 21.492], [1.302, 6.61, 21.973], [2.18, 3.334, 15.418], [4.007, 3.64, 19.716], [0.188, 4.86, 21.688], [0.276, 8.818, 16.653], [4.267, 6.967, 16.603], [1.468, 4.603, 17.633], [0.528, 5.609, 15.348], [2.115, 10.189, 14.163], [0.528, 1.532, 14.21], [7.274, 4.639, 17.733], [9.324, 6.375, 14.311], [5.74, 6.852, 15.02], [7.648, 2.87, 15.812], [5.614, 2.387, 15.387], [6.741, 8.928, 13.807], [8.209, 7.486, 11.411], [0.165, 8.348, 18.733], [6.792, 9.841, 15.892], [8.814, 8.508, 14.77], [5.687, 2.776, 12.186], [1.5, 0.62, 11.573]]}, "structure_after_r2SCAN": {"cell_angstrom": [10.5, 10.5, 29.0], "elements": "O O O O O Si Si Si Si O Si Si O O O O O O O O Si Si O O Si Si O O O O Si O O Si Si O O Si O O Si Si Si Si O Si O O O O O O Si Si O O O Si O O O O O Si O O O O O Si O O Hf O Hf Hf Hf Hf O O O O O O O O O O O Hf O O O O O O O O O O O O O O Hf Hf Hf O O O O O Hf Hf Hf O O O O O Hf Hf Hf Hf Hf Hf O Hf O Hf Hf O O O O O Hf Hf O O Hf O O O O Gd O O O Gd O Gd O Gd O Gd Li Gd O O O Li", "tags": "011010011110010011100101011000111100001111111011100001110000000000111001221111211121211221222121121212211212212121211212122122221122111121222112111111111111111111", "positions_angstrom": [[1.5, 6.109, 8.829], [10.379, 0.276, 12.344], [2.272, 8.08, 12.374], [9.453, 1.032, 5.502], [0.821, 0.595, 16.246], [4.208, 8.184, 6.507], [9.647, 2.476, 6.297], [1.129, 4.097, 15.927], [3.133, 8.791, 13.596], [3.399, 9.547, 10.531], [7.299, 3.901, 9.724], [3.072, 6.487, 8.696], [7.533, 4.379, 8.198], [10.044, 5.294, 12.528], [8.498, 3.562, 5.883], [2.8, 2.696, 7.821], [2.245, 1.766, 10.091], [0.863, 4.065, 10.585], [7.379, 6.729, 12.858], [9.347, 2.106, 7.86], [7.524, 4.675, 6.612], [10.018, 4.897, 11.005], [7.769, 8.031, 7.941], [3.504, 3.937, 11.145], [6.704, 9.218, 7.97], [0.315, 7.11, 9.161], [7.577, 4.717, 14.475], [3.265, 4.152, 5.737], [8.193, 6.123, 6.227], [9.105, 8.671, 5.701], [2.079, 3.108, 11.13], [7.924, 1.274, 12.11], [9.234, 0.421, 9.986], [6.571, 1.656, 11.328], [9.963, 10.041, 6.013], [0.976, 9.902, 5.494], [5.645, 8.907, 6.786], [2.952, 1.328, 8.686], [5.679, 0.314, 11.208], [1.711, 2.364, 12.478], [6.479, 5.731, 13.788], [2.546, 8.18, 10.796], [8.983, 0.085, 11.595], [5.048, 4.146, 11.633], [9.805, 6.359, 10.184], [2.338, 2.895, 6.264], [8.208, 9.196, 11.816], [3.424, 6.92, 10.232], [6.017, 4.674, 10.402], [3.351, 7.867, 7.86], [0.69, 3.065, 6.132], [9.98, 10.101, 7.636], [4.397, 5.188, 6.375], [4.84, 10.119, 10.037], [5.819, 9.045, 9.335], [5.231, 5.104, 12.924], [5.934, 4.643, 6.172], [2.359, 10.478, 6.109], [3.961, 5.355, 7.943], [3.424, 9.337, 5.687], [2.252, 0.192, 7.741], [2.692, 1.472, 5.514], [4.458, 0.77, 8.949], [8.807, 7.499, 6.834], [10.143, 7.243, 7.697], [4.354, 6.725, 5.76], [1.104, 8.31, 9.977], [8.667, 4.112, 10.555], [6.936, 2.314, 9.867], [9.003, 0.622, 8.417], [7.481, 0.161, 7.987], [3.016, 7.925, 14.992], [4.08, 4.566, 22.873], [5.23, 2.815, 23.298], [7.388, 7.926, 19.046], [4.06, 2.361, 16.2], [8.453, 4.655, 19.19], [2.144, 9.545, 16.108], [10.48, 2.825, 23.302], [1.769, 9.488, 19.648], [5.61, 8.15, 17.98], [1.614, 2.74, 19.683], [2.788, 2.823, 23.249], [9.458, 2.962, 18.826], [5.551, 4.566, 21.484], [6.941, 2.982, 19.695], [10.337, 3.046, 16.055], [5.55, 8.068, 21.482], [10.477, 9.824, 23.297], [8.973, 9.716, 16.02], [8.035, 9.822, 23.248], [8.077, 8.072, 21.29], [5.551, 1.07, 21.479], [8.596, 8.698, 17.795], [2.786, 9.82, 23.245], [7.058, 9.898, 19.63], [4.636, 9.034, 13.174], [2.83, 1.075, 21.29], [4.076, 5.963, 18.774], [2.828, 8.073, 21.285], [9.131, 6.506, 19.036], [5.228, 9.818, 23.295], [5.225, 6.316, 23.297], [8.938, 0.933, 14.943], [5.737, -0.211, 17.321], [1.416, 9.825, 21.772], [3.536, 1.45, 19.31], [8.079, 4.571, 21.292], [10.476, 6.321, 23.298], [2.549, 1.634, 17.657], [8.034, 6.325, 23.248], [5.086, 1.763, 17.918], [6.669, 2.819, 21.772], [8.242, 1.228, 19.172], [1.419, 2.825, 21.774], [2.709, 8.106, 17.554], [6.671, 5.981, 19.613], [8.08, 1.074, 21.291], [4.03, -0.023, 16.295], [8.038, 2.822, 23.249], [2.505, 4.682, 19.191], [4.078, 8.068, 22.87], [9.328, 8.071, 22.876], [5.562, 4.346, 18.595], [6.665, 6.318, 21.773], [9.332, 4.571, 22.876], [2.784, 6.323, 23.241], [4.084, 1.068, 22.873], [9.986, 0.476, 18.613], [0.552, 1.981, 17.817], [6.667, 9.82, 21.772], [0.3, 8.073, 21.486], [4.362, 10.079, 19.176], [4.523, 4.296, 16.849], [7.508, 1.01, 17.381], [1.553, 6.387, 19.681], [9.332, 1.074, 22.877], [3.505, 8.319, 19.31], [0.302, 1.077, 21.486], [2.829, 4.568, 21.288], [1.414, 6.322, 21.769], [2.32, 3.151, 15.293], [4.109, 3.365, 19.544], [0.3, 4.572, 21.484], [0.335, 8.657, 16.483], [4.297, 6.699, 16.43], [1.493, 4.268, 17.529], [0.717, 5.479, 15.29], [2.198, 10.086, 14.102], [0.564, 1.414, 14.165], [7.34, 4.374, 17.549], [9.412, 6.234, 14.312], [5.849, 6.733, 14.912], [7.684, 2.685, 15.669], [5.669, 2.148, 15.207], [6.777, 8.819, 13.652], [8.268, 7.404, 11.306], [0.258, 8.1, 18.577], [6.834, 9.599, 15.795], [8.867, 8.367, 14.63], [5.667, 2.725, 12.116], [1.508, 0.599, 11.505]]}, "run_times": ["melt and quench of 2 cells with the learned potential PET-MAD, 64 runs (162 atoms): 2,185 to 7,418 s each on 4 vCPUs (AMD EPYC, Intel Xeon).", "r²SCAN relaxation in VASP, 126 runs (162 atoms): 1,263 to 5,955 s each on 16 vCPUs (AMD EPYC, Intel Xeon).", "HSE06 single point in VASP, 4 runs (162 atoms): 1,555 to 2,656 s each on 16 vCPUs (AMD EPYC)."]}